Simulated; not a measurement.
{"formula": "K4SnSiS6", "space_group": "P1", "property": "relaxed structure and formation energy", "method": {"name": "r²SCAN+rVV10", "program": "dft"}, "notes": ["The values with spin–orbit coupling rest on a further run, with no atom moved. All the others leave it out.", "The hull is built from a list of measured and predicted phases of these elements, in the same method. Most of those were relaxed by a learned potential and then loosely by DFT, which in a few left the potential's cell as it was.", "A label such as K1 counts that element's sites, in the structure's order.", "Our list of phases has no other structure of this formula, so none was compared.", "The gap in r²SCAN+rVV10 is typically 20 to 30% too narrow, by our tests."], "values": {"formation_energy_eV_per_atom": -1.199, "energy_above_hull_meV_per_atom": 7, "cohesive_energy_eV_per_atom": 3.73, "band_gap_eV": 2.88, "gap_is_direct": false, "least_direct_gap_eV": 2.9, "density_g_per_cm3": 2.45, "volume_Å3_per_atom": 27.96, "magnetic_order": "none", "formation_energy_with_spin_orbit_eV_per_atom": -1.198, "band_gap_with_spin_orbit_eV": 2.88, "least_direct_gap_with_spin_orbit_eV": 2.9, "dimensions_of_bonding": 3, "is_polar": true, "nearest_neighbours_Å": {"Si–S": 2.08, "Sn–S": 2.33, "K–S": 3.08}, "neighbours": {"K1": "7 S (6 at 3.08 to 3.38 and 1 at 3.83 Å) and 1 Si at 3.63 Å", "K2": "7 S at 3.17 to 3.45 Å", "K3": "7 S at 3.15 to 3.82 Å [2 more S at 4.27 to 4.37 Å]", "K4": "7 S at 3.21 to 3.78 Å [1 more S at 4.26 Å]", "Sn": "4 S (2 at 2.33, 1 at 2.45 and 1 at 2.46 Å) [SnS₄, with angles of 87 to 120°]", "Si": "4 S at 2.08 to 2.23 Å [SiS₄ tetrahedron, angles 100 to 119°]", "S1 and S3": "1 Sn at 2.33 Å and 5 K at 3.08 to 3.40 Å", "S2": "1 Si at 2.20 Å, 1 Sn at 2.46 Å (Si–S–Sn 87°) and 4 K (2 at 3.17 to 3.29 and 2 at 3.78 to 3.83 Å)", "S4 and S6": "1 Si at 2.08 to 2.09 Å and 5 K at 3.14 to 3.45 Å", "S5": "1 Si at 2.23 Å, 1 Sn at 2.45 Å (Si–S–Sn 86°) and 4 K at 3.34 to 3.82 Å"}, "shortest_distances_of_other_pairs_Å": {"Sn–Si": 3.2, "K–Sn": 3.74, "K–K": 3.97}, "lowest_mixture_of_other_formulas": [{"formula": "K2SiS3", "space_group": "C2/m", "share_of_atoms": 0.5, "formation_energy_eV_per_atom": -1.309, "structure_is_by_analogy": true}, {"formula": "K2SnS3", "space_group": "P-1", "share_of_atoms": 0.5, "formation_energy_eV_per_atom": -1.102, "structure_is_from": "the Materials Project"}], "energy_above_that_mixture_meV_per_atom": 7}, "structure": {"cell": {"a": 6.626, "b": 7.218, "c": 8.151, "alpha": 74.72, "beta": 71.91, "gamma": 66.56}, "sites": [["K", "1a", 0, 0, 0], ["K", "1a", 0.1807, 0.4104, 0.2538], ["K", "1a", 0.4489, 0.7441, 0.431], ["K", "1a", 0.7489, 0.6588, 0.8114], ["Sn", "1a", 0.4592, 0.2615, 0.8101], ["Si", "1a", 0.7402, 0.1398, 0.4331], ["S", "1a", 0.2525, 0.6026, 0.8415], ["S", "1a", 0.3964, 0.1488, 0.5761], ["S", "1a", 0.4701, 0.0062, 0.0545], ["S", "1a", 0.7276, 0.3653, 0.2118], ["S", "1a", 0.838, 0.2365, 0.6263], ["S", "1a", 0.9318, 0.8369, 0.4031]], "relaxed_in": "r²SCAN+rVV10", "before_relaxation": {"source": "a calculated one from the Open Quantum Materials Database", "space_group": "P1", "cell": {"a": 6.751, "b": 7.441, "c": 8.428, "alpha": 73.74, "beta": 69.5, "gamma": 64.6}, "sites": [["K", "1a", 0, 0, 0], ["K", "1a", 0.1694, 0.411, 0.2492], ["K", "1a", 0.4166, 0.7588, 0.4283], ["K", "1a", 0.7547, 0.6629, 0.8048], ["Sn", "1a", 0.4609, 0.2623, 0.8039], ["Si", "1a", 0.7233, 0.14, 0.4289], ["S", "1a", 0.2626, 0.6025, 0.8391], ["S", "1a", 0.3732, 0.1695, 0.5827], ["S", "1a", 0.4711, 0.0097, 0.0446], ["S", "1a", 0.7136, 0.364, 0.2129], ["S", "1a", 0.8446, 0.2128, 0.6085], ["S", "1a", 0.9035, 0.8372, 0.3959]]}}, "notes_on_the_results": {"notes": ["DFT reaches this structure both by itself and after a learned potential has taken the relaxation's first steps. No distortion of lower symmetry was looked for, except any that an order of spins or orbitals brings, so the crystal may be unstable against one.", "Through its 4 S, Sn shares an edge with 1 Si. Through its 4 S, Si shares an edge with 1 Sn. That count leaves out K.", "The formation energy is relative to bcc K, grey Sn, diamond Si and orthorhombic S₈.", "No moments survive from a start with parallel spins.", "The band gap is indirect, from a point near k = (0.04, 0.39, 0.34) to Γ. The least direct gap lies at Γ. Here k is in the reciprocal axes of the conventional cell."], "on_the_method": {"known_error": "On compounds with a large volume per atom in our tests, it missed measured formation enthalpies by 0.06 eV per atom and volumes by 1.7% on average. Its competing phases and elements may have used any of our builds. Put on one zero, their energies agreed within 0.13 meV per atom in nine of ten, but about one magnetic run in fifty ended in another state."}}, "run_times": {"relaxation_and_ground_state": ["The learned potential PET-MAD, first guess at the structure, which DFT may not use (12 atoms): 9 s on 4 vCPUs (Intel Xeon).", "r²SCAN+rVV10 single point, 3 runs (12 atoms): from 17 s (36 k-points, spin-polarised) to 24 s (120 k-points) on 16 vCPUs (Intel Xeon), summing to 61 s.", "r²SCAN+rVV10 single point (12 atoms, 3×3×3 k-mesh): 17 s on 4 vCPUs (Intel Xeon).", "r²SCAN+rVV10 relaxation, 2 runs (12 atoms): 9 s (36 k-points, 6 steps) and 12 s (18 k-points, 7 steps) on 16 vCPUs (Intel Xeon).", "r²SCAN+rVV10 single point with band energies, 3 runs (12 atoms, 36 k-points): from 10 s (bands at 22 k-points) to 26 s (bands at 131 k-points) on 16 vCPUs (Intel Xeon), summing to 47 s.", "r²SCAN+rVV10+SOC single point with band energies (12 atoms, 3×3×3 k-mesh, bands at 13 k-points): 26 s on 16 vCPUs (Intel Xeon).", "Together these used 43 vCPU-minutes."]}}